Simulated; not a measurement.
{"material": "amorphous Si₇₂Zr₂₀B₈ oxide", "family": "silicate glasses and oxynitrides", "design": {"base": "Si", "second": "B", "second_percent": 8, "third": "Zr", "third_percent": 20, "fourth": null, "fourth_percent": 0, "nitrogen": 0}, "nominal_atomic_percent": {"B": 2.7, "O": 66.22, "Si": 24.32, "Zr": 6.76}, "method": "One cell of this glass, which learned potentials quenched from the melt and DFT then relaxed. One cell's values scatter about the glass's. Springs kept the hot anions from pairing. So fast a quench leaves more disorder than a real glass has, and the composition may really crystallise or unmix. VASP then calculated the cells in r²SCAN+rVV10 at one k-point, without spin. A cell counts as relaxed if no force is over 0.15 eV/Å. A learned potential proposes how the ions follow a strain or a field, and directions in which it slides are pinned. That can leave one cell's modulus a fifth too high. The moduli are Voigt's averages, an upper bound. Neighbours are counted within 1.32 times the cation's usual distance to its three nearest anions, and their means are over the cations. The mean bond length averages each kind of bond's median. The formation energy is from the elements' crystals and molecules, whose runs had their own cutoff and k-meshes, with no correction. The electrons' responses are plain r²SCAN's. The spectrum is of independent electrons on a finer mesh, with the empty bands raised by HSE06's shift. Tauc's line is fitted where α is 30,000 to 200,000 per cm, and no gap is given where it ends well below the cells' lowest transitions. The index is at 633 nm, from ε∞ in a finite field, with that spectrum's dispersion.", "check_against_measurements": {"summary": "Against measurements on dense films and bulk glasses of oxides and oxynitrides, this method's mean error, and its root-mean-square error in a change, were: density 1% low and 5% (45 cases); Young's modulus 18% low and 21% (29 cases); index 1% high and 3% (34 cases); dielectric constant κ 3% low and 37% (76 cases); Tauc gap 13% low and 23% (31 cases, and 1 with no value). Over amorphous materials of all sorts, they were 1% high and 2% for 50 bond lengths, and 1% high and 13% for 53 coordination numbers. No formation energy or thermal conductivity was compared.", "properties": {"density": {"bar": "met", "least_change_taken_as_resolved": "12%"}, "Young's modulus": {"bar": "missed, with an error in a change of 21% (23% among films), against a bar of 11% and 64% for predicting no change", "least_change_taken_as_resolved": "26%"}, "refractive index": {"bar": "missed, with an error in a change of 4.1% among films, against a bar of 3.5% and 19% for predicting no change", "least_change_taken_as_resolved": "7%"}, "dielectric constant κ": {"bar": "missed, with an error in a change of 37% (45% among films), against a bar of 15% and 90% for predicting no change", "least_change_taken_as_resolved": "57%"}, "Tauc gap": {"bar": "missed, with an error in a change of 23%, against a bar of 9% and 39% for predicting no change", "least_change_taken_as_resolved": "26%"}, "mean bond length": {"bar": "missed, with an error in a change of 2.7% among films, against a bar of 2% and 22% for predicting no change", "least_change_taken_as_resolved": "4%"}, "mean coordination number": {"bar": "missed, with an error in a change of 13% (15% among films), against a bar of 10% and 69% for predicting no change", "least_change_taken_as_resolved": "17%"}}}, "atoms_in_the_cell": {"B": 2, "O": 65, "Si": 24, "Zr": 7}, "density_g_per_cm3": 2.731, "youngs_modulus_gpa": 72.987, "mean_coordination": 4.273, "mean_bond_length_angstrom": 1.729, "formation_energy_ev_per_atom": -3.053, "bulk_modulus_gpa": 47.944, "shear_modulus_gpa": 29.282, "failures": [], "structure_from_the_learned_potential": {"cubic_cell_side_angstrom": 11.306, "positions_angstrom": {"B": [[3.66, 10.033, 1.17], [4.771, 5.192, 0.019]], "O": [[0.244, 10.391, 11.14], [1.729, 8.549, 9.758], [5.289, 10.904, 3.471], [8.471, 7.965, 1.054], [7.127, 1.082, 2.437], [7.074, 0.665, 7.174], [9.39, 0.956, 9.101], [8.891, 10.529, 0.219], [9.541, 7.992, 7.948], [5.463, 2.518, 8.746], [10.069, 4.559, 5.689], [0.004, 3.047, 7.436], [5.992, 4.836, 7.708], [8.459, 5.863, 7.195], [6.802, 8.554, 4.539], [11.026, 8.978, 5.984], [10.352, 8.638, 2.519], [3.857, 8.697, 1.351], [9.416, 1.392, 5.96], [0.394, 2.144, 4.654], [7.117, 4.996, 5.339], [1.368, 9.815, 4.105], [2.741, 3.424, 4.654], [9.064, 10.352, 6.907], [10.107, 3.816, 10.362], [0.287, 3.144, 1.105], [4.497, 0.649, 7.23], [1.557, 4.903, 6.351], [1.458, 3.726, 10.162], [4.982, 4.712, 10.065], [9.364, 2.089, 3.401], [11.078, 9.983, 8.552], [4.321, 5.149, 5.709], [3.637, 5.891, 0.243], [10.525, 11.096, 4.229], [2.769, 0.772, 4.878], [4.174, 8.896, 5.072], [6.545, 9.375, 11.253], [5.702, 4.942, 0.997], [9.071, 6.713, 4.668], [4.274, 10.705, 0.15], [0.487, 1.35, 9.695], [7.536, 9.835, 2.4], [7.675, 11.187, 4.701], [8.383, 5.155, 0.618], [2.146, 2.04, 2.712], [5.923, 9.69, 6.789], [10.963, 5.694, 7.901], [1.14, 8.193, 1.089], [2.24, 1.618, 0.256], [10.516, 8.17, 10.374], [0.569, 0.052, 6.422], [0.113, 0.656, 1.679], [7.502, 3.878, 9.714], [0.179, 5.656, 0.363], [3.453, 3.179, 7.134], [4.429, 8.473, 10.013], [2.72, 10.589, 2.042], [7.215, 6.274, 2.68], [2.989, 1.665, 9.095], [8.913, 2.015, 0.777], [9.018, 6.08, 9.698], [5.774, 7.109, 6.403], [5.716, 10.728, 9.201], [7.485, 3.625, 2.447]], "Si": [[9.55, 6.419, 8.222], [7.876, 9.458, 0.795], [5.64, 8.539, 5.671], [0.294, 10.304, 5.231], [5.223, 9.799, 10.434], [5.793, 11.052, 7.627], [10.196, 9.289, 7.345], [0.328, 9.272, 9.958], [3.014, 4.237, 6.0], [7.146, 5.014, 1.698], [1.857, 2.135, 10.094], [8.249, 2.222, 2.218], [4.113, 2.017, 8.009], [0.211, 4.154, 11.137], [1.999, 2.063, 4.299], [8.235, 0.218, 6.169], [1.198, 1.848, 1.467], [10.276, 1.401, 4.501], [0.014, 4.534, 6.798], [6.859, 11.066, 3.294], [6.018, 4.0, 9.065], [8.683, 5.485, 5.637], [8.717, 4.659, 10.418], [5.826, 5.505, 6.258]], "Zr": [[10.007, 0.748, 10.973], [8.186, 7.846, 3.312], [3.452, 10.427, 4.033], [10.89, 1.178, 7.853], [10.52, 7.356, 0.797], [2.96, 7.706, 11.164], [0.559, 9.912, 2.032]]}}, "structure_relaxed_by_dft": {"cubic_cell_side_angstrom": 11.302, "positions_angstrom": {"B": [[3.641, 10.035, 1.166], [4.771, 5.192, 0.014]], "O": [[0.248, 10.41, 11.143], [1.721, 8.56, 9.745], [5.277, 10.887, 3.456], [8.462, 7.952, 1.046], [7.132, 1.075, 2.427], [7.069, 0.672, 7.169], [9.371, 0.955, 9.098], [8.9, 10.522, 0.234], [9.536, 7.997, 7.97], [5.461, 2.507, 8.746], [10.078, 4.558, 5.692], [0.014, 3.045, 7.434], [6.018, 4.822, 7.705], [8.462, 5.872, 7.19], [6.808, 8.56, 4.542], [11.015, 8.972, 5.992], [10.331, 8.644, 2.521], [3.827, 8.694, 1.345], [9.413, 1.391, 5.955], [0.398, 2.141, 4.645], [7.128, 4.991, 5.334], [1.361, 9.804, 4.109], [2.74, 3.426, 4.661], [9.05, 10.349, 6.895], [10.115, 3.804, 10.349], [0.303, 3.155, 1.099], [4.492, 0.646, 7.208], [1.563, 4.91, 6.359], [1.475, 3.709, 10.142], [4.978, 4.7, 10.058], [9.357, 2.098, 3.402], [11.059, 10.002, 8.554], [4.332, 5.139, 5.722], [3.624, 5.88, 0.243], [10.517, 11.088, 4.224], [2.77, 0.768, 4.881], [4.171, 8.88, 5.074], [6.54, 9.382, 11.245], [5.719, 4.975, 0.983], [9.091, 6.716, 4.668], [4.267, 10.704, 0.15], [0.48, 1.343, 9.683], [7.527, 9.826, 2.394], [7.668, 11.179, 4.691], [8.406, 5.143, 0.633], [2.152, 2.039, 2.71], [5.932, 9.689, 6.783], [10.96, 5.695, 7.911], [1.115, 8.205, 1.082], [2.228, 1.596, 0.253], [10.503, 8.19, 10.384], [0.565, 0.055, 6.418], [0.099, 0.669, 1.694], [7.505, 3.872, 9.72], [0.209, 5.665, 0.315], [3.439, 3.17, 7.141], [4.412, 8.468, 10.017], [2.702, 10.592, 2.043], [7.229, 6.273, 2.693], [2.993, 1.633, 9.092], [8.919, 2.033, 0.775], [9.019, 6.076, 9.708], [5.784, 7.104, 6.408], [5.7, 10.727, 9.19], [7.47, 3.623, 2.449]], "Si": [[9.545, 6.422, 8.229], [7.873, 9.45, 0.791], [5.644, 8.533, 5.672], [0.289, 10.295, 5.233], [5.214, 9.797, 10.424], [5.79, 11.05, 7.617], [10.182, 9.291, 7.352], [0.324, 9.29, 9.959], [3.018, 4.238, 6.008], [7.151, 5.019, 1.703], [1.858, 2.113, 10.083], [8.242, 2.225, 2.217], [4.111, 2.007, 8.006], [0.23, 4.151, 11.114], [2.006, 2.063, 4.298], [8.223, 0.223, 6.158], [1.197, 1.846, 1.471], [10.272, 1.403, 4.495], [0.023, 4.536, 6.805], [6.851, 11.058, 3.285], [6.022, 3.989, 9.065], [8.692, 5.484, 5.634], [8.725, 4.648, 10.423], [5.839, 5.499, 6.26]], "Zr": [[9.995, 0.754, 10.966], [8.198, 7.852, 3.316], [3.443, 10.409, 4.037], [10.874, 1.174, 7.847], [10.507, 7.339, 0.791], [2.938, 7.692, 11.152], [0.548, 9.915, 2.036]]}}, "run_times": ["melt and quench on the learned potential PET-MAD-S 1.6 (with VASP's single points, to correct its pressure), 6 runs (98 to 100 atoms): 2,678 to 8,855 s each on 4 vCPUs (AMD EPYC, Intel Xeon).", "r²SCAN+rVV10 relaxation in VASP, 6 runs (98 to 100 atoms): 296 to 762 s each on 16 vCPUs (AMD EPYC, Intel Xeon).", "r²SCAN response to a field in VASP, 4 runs (98 to 100 atoms): 759 to 3,387 s each on 16 vCPUs (AMD EPYC, Intel Xeon).", "r²SCAN+rVV10 force constants in VASP, 4 runs (98 to 100 atoms): 410 to 549 s each on 16 vCPUs (AMD EPYC).", "r²SCAN+rVV10 elastic constants in VASP, 5 runs (98 to 100 atoms): 665 to 994 s each on 16 vCPUs (AMD EPYC, Intel Xeon).", "HSE06 levels in VASP, 4 runs (98 to 100 atoms): 159 to 238 s each on 16 vCPUs (AMD EPYC, Intel Xeon).", "r²SCAN optical spectrum in VASP, 4 runs (98 to 100 atoms): 718 to 1,317 s each on 16 vCPUs (AMD EPYC).", "r²SCAN response to a field in VASP (again, by damped steps, as the Born charges had missed their sum rule) (98 atoms): 1,080 s on 16 vCPUs (Intel Xeon).", "r²SCAN+rVV10 elastic constants in VASP, with no result: 1,149 s on 16 vCPUs (AMD EPYC)."]}